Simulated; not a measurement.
{"formula": "ScZr6In", "space_group": "P-6m2", "property": "optical response and colour of a metal", "method": {"name": "r²SCAN", "program": "dft", "known_error": "In our tests on 21 metals, its reflectance near 633 nm missed the measured one by 4 percentage points in the median, but by 19 to 28 in copper, TiN and AuAl₂, and in an earlier test by 38 in VN."}, "notes": ["The spectrum is that of independent particles, without local fields or spin–orbit coupling. The free electrons' damping isn't calculated, but taken as 0.1 eV. The transitions between bands are smeared by 0.1 eV, and their lifetimes, which would smooth peaks and dips, are left out.", "A reflectance is a flat surface's at normal incidence, and the colour is that of its mirror reflection in daylight. They and ε are means over polarisations. The film is free-standing and has that mean ε, and the sunlight is AM1.5G. The sphere is far smaller than the wavelength, and a value for a range is a mean over photon energy.", "The lowest plasmon is taken as the first energy at which ε₁ rises through zero with an ε₂ under 2, or under 5 if that zero is sharp. The strongest peak of energy loss can lie far higher. Over 8 eV ε₁ often grazes zero, so the plasmon can be many eV wide, and another zero could have counted. Its energy hasn't been tested against measurement."], "structure": {"cell": {"a": 6.417, "c": 5.169}, "sites": [["Sc", "1a", 0, 0, 0], ["Zr", "3j", 0.4962, 0.5038, 0], ["Zr", "3k", 0.8347, 0.1653, 0.5], ["In", "1d", "1/3", "2/3", 0.5]], "relaxed_in": "r²SCAN", "starting_structure": "a calculated one from the Alexandria database"}, "values": {"unscreened_plasma_energy_of_free_electrons_eV": 1.5, "least_unscreened_plasma_energy_over_polarisations_eV": 1.39, "polarisation_of_plasmon_and_onset": "along c", "lowest_plasmon_eV": 9.26, "interband_onset_eV": null, "reflectance_percent": {"450 nm": 56, "550 nm": 58, "633 nm": 59, "650 nm": 59}, "permittivity_at_633_nm": {"ε1": -2.9, "ε2": 25}, "interband_ε2": {"0.5 eV": 95, "0.75 eV": 76, "1 eV": 56, "1.25 eV": 40, "1.5 eV": 29, "2 eV": 24, "3 eV": 17, "5 eV": 7.0}, "plasmonic_quality_−ε1/ε2_at_633_nm": 0.11, "colour_CIELAB": {"L*": 81, "a*": 1, "b*": 1, "C*": 2}, "sunlight_absorbed_by_an_opaque_piece_percent": 38, "daylight_through_a_10_nm_film_percent": 20, "width_of_hyperbolic_range_eV": 0.0, "absorption_of_a_small_sphere_in_water_um2_per_um3": {"400 to 700 nm": 13, "700 to 1350 nm": 4.3}, "mean_interband_ε2_from_800_to_2500_nm": 57}, "ground_state": {"method": "r²SCAN", "program": "dft", "energy_above_hull_meV_per_atom": 49, "magnetic_order": "none"}, "notes_on_the_results": {"notes": ["The free electrons' plasma energy is 1.50 eV (1.4 across c and 1.7 along c). The plasmon is given for light polarised along c, where the crystal conducts best. With the transitions between bands, the lowest plasmon lies at 9.26 eV, where that polarisation's ε₁ rises through zero and ε₂, with the free electrons' part, is 2.1. With such a loss a zero counts only if its width is under a fifth of its energy, and this one's width is 1.58 eV.", "Up to 8 eV, the mean ε₂ of the transitions between bands has a local peak of 4.9 at 6.8 eV. For light polarised along c, the ε₂ of the transitions between bands is already over 1 at 0.3 eV, the lowest energy that is looked at, so no onset is given. A clear window, in which it stays under 1 just above the plasmon, is looked for only where the plasmon lies under 5 eV.", "At 633 nm, depending on the polarisation, it reflects 56% across c and 64% along c, a contrast of 8 points.", "The absorption of a small sphere of it in water has no strong, clear peak between 0.5 and 5 eV, but rises to 73 μm² per μm³ by 5 eV. The sphere's plasmon needs ε₁ near −3.5 and a small ε₂.", "From 0.81 eV to 0.95 eV, ε₁ is negative for one polarisation and positive for another. But to count as hyperbolic it has to be larger in size than ε₂ in both, and no such range is 0.05 eV wide. Within that stretch it comes nearest at 0.89 eV, where ε is 5.4 + 62i across c and −6.8 + 75i along c."]}, "run_times": {"this_property": ["r²SCAN single point with independent-particle optics (8 atoms, 441 k-points, 136 bands, k·p interpolation between the k-points): 1.7 min on 4 vCPUs (Intel Xeon)."]}}